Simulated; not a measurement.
{"formula": "Pd4SnSe8", "space_group": "F-43m", "property": "optical response and colour of a metal", "method": {"name": "r²SCAN", "program": "dft", "known_error": "In our tests on 21 metals, its reflectance near 633 nm missed the measured one by 4 percentage points in the median, but by 19 to 28 in copper, TiN and AuAl₂, and in an earlier test by 38 in VN."}, "notes": ["The spectrum is that of independent particles, without local fields or spin–orbit coupling. The free electrons' damping isn't calculated, but taken as 0.1 eV. The transitions between bands are smeared by 0.1 eV, and their lifetimes, which would smooth peaks and dips, are left out.", "A reflectance is a flat surface's at normal incidence, and the colour is that of its mirror reflection in daylight. They and ε are means over polarisations. The film is free-standing and has that mean ε, and the sunlight is AM1.5G. The sphere is far smaller than the wavelength, and a value for a range is a mean over photon energy. The dip is the lowest clear local minimum from 390 to 750 nm, and its place is only rough.", "The lowest plasmon is taken as the first energy at which ε₁ rises through zero with an ε₂ under 2, or under 5 if that zero is sharp. The strongest peak of energy loss can lie far higher. Over 8 eV ε₁ often grazes zero, so the plasmon can be many eV wide, and another zero could have counted. Its energy hasn't been tested against measurement."], "values": {"unscreened_plasma_energy_of_free_electrons_eV": 2.69, "lowest_plasmon_eV": 17.88, "interband_onset_eV": null, "reflectance_percent": {"450 nm": 40, "550 nm": 49, "633 nm": 41, "650 nm": 40}, "permittivity_at_633_nm": {"ε1": 6.5, "ε2": 13}, "dip_in_reflectance": {"wavelength_nm": 480, "reflectance_percent": 37}, "interband_ε2": {"0.5 eV": 36, "0.75 eV": 43, "1 eV": 26, "1.25 eV": 17, "1.5 eV": 7.4, "2 eV": 14, "3 eV": 10, "5 eV": 5.0}, "colour_CIELAB": {"L*": 74, "a*": -7, "b*": 7, "C*": 10}, "sunlight_absorbed_by_an_opaque_piece_percent": 51, "daylight_through_a_10_nm_film_percent": 31, "absorption_of_a_small_sphere_in_water_um2_per_um3": {"400 to 700 nm": 19, "700 to 1350 nm": 10}, "mean_interband_ε2_from_800_to_2500_nm": 26}, "structure": {"cell": {"a": 10.765}, "sites": [["Pd", "16e", 0.3813, 0.3813, 0.3813], ["Sn", "4a", 0, 0, 0], ["Se", "16e", 0.1419, 0.1419, 0.1419], ["Se", "16e", 0.6148, 0.6148, 0.6148]], "relaxed_in": "r²SCAN", "starting_structure": "a calculated one from the Alexandria database"}, "ground_state": {"method": "r²SCAN", "program": "dft", "energy_above_hull_meV_per_atom": 102, "magnetic_order": "none"}, "notes_on_the_results": {"notes": ["The mean ε₁ first rises through zero at 0.56 eV, but with an ε₂ of 37 that is too damped to count as a plasmon. The lowest zero that is sharp, or has little loss, is the plasmon at 17.88 eV.", "Up to 8 eV, the mean ε₂ of the transitions between bands has local peaks of 16 at 2.2 eV and 4.6 at 7.6 eV. It is already over 1 at 0.3 eV, the lowest energy that is looked at, so no onset is given. A clear window, in which it stays under 1 just above the plasmon, is looked for only where the plasmon lies under 5 eV.", "Between 0.5 and 5 eV, a small sphere of it in water absorbs with its most prominent peak at 4.28 eV, where its cross-section for each volume is 75 μm² per μm³ and ε is −1.0 + 4.8i. The sphere's plasmon needs ε₁ near −3.5 and a small ε₂."]}, "run_times": {"this_property": ["r²SCAN single point with independent-particle optics (13 atoms, 6×6×6 k-mesh, 216 bands, k·p interpolation between the k-points): 99 s on 4 vCPUs (Intel Xeon)."]}}